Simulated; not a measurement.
{"formula": "Zr3NiIrPtAl3", "space_group": "P-6", "property": "Mössbauer parameters", "of": {"nucleus": "193Ir"}, "method": {"name": "r²SCAN", "program": "dft", "known_error": "These runs use's own PAW data, which differ from the ground state's."}, "notes": ["Spin–orbit coupling is left out, which can move the gradients at and beside Ir and Pt. In our tests it moved some heavy elements' by next to nothing, and Bi's in Bi₂Se₃ by over half."], "structure": {"cell": {"a": 7.148, "c": 3.453}, "sites": [["Zr", "3j", 0.0071, 0.4039, 0], ["Ni", "1a", 0, 0, 0], ["Ir", "1d", "1/3", "2/3", 0.5], ["Pt", "1f", "2/3", "1/3", 0.5], ["Al", "3k", 0.2467, 0.2456, 0.5]], "relaxed_in": "r²SCAN", "starting_structure": "a calculated one from the Open Quantum Materials Database"}, "values": {"sites": {"Ir": {"isomer_shift_mm_per_s": 2.0, "quadrupole_splitting_mm_per_s": 7.58, "Vzz_1e21_V_per_m2": 49.1, "asymmetry": 0, "Vzz_axis": "along c"}}}, "ground_state": {"method": "r²SCAN", "program": "dft", "energy_above_hull_meV_per_atom": 1, "magnetic_order": "none"}, "notes_on_the_results": {"notes": ["The parameters are for atoms at rest. Velocities are for the γ ray of 73 keV. The splitting has the sign of eQVzz, for the ground level's tabulated quadrupole moment Q of +751 mb (Stone, IAEA, INDC(NDS)-0833, 2021).", "By Löwdin's projections in the DFT code, Ir's d orbitals hold 7.99 electrons, and dxy + dx²−y² − (dxz + dyz)/2 − dz² is +0.02, with z along the axis of Vzz. These counts move charge from anions to cations, so they compare only between sites with like neighbours, and to about 0.03 electron. A positive imbalance makes Vzz more positive, but uneven p orbitals, which aren't counted, often outweigh it.", "The isomer shift is against Ir metal, from the density at the nucleus by a straight line that is fitted to the measured shifts of 7 sites. So few sites make the known error itself unsure, and five of them are complex ions, which we calculated in salts of our own choice."]}, "run_times": {"this_property": ["r²SCAN single point with electric field gradients (9 atoms, 3,456 k-points): 2.9 min on 4 vCPUs (Intel Xeon).", "r²SCAN single point with electric field gradients on a coarser k-mesh as a check (9 atoms, 1,458 k-points): 88 s on 4 vCPUs (Intel Xeon).", "r²SCAN single point (9 atoms, 686 k-points): 32 s on 4 vCPUs (AMD EPYC).", "Together these used 20 vCPU-minutes."]}}